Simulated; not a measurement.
{"formula": "Y3PN5", "space_group": "I4/mcm", "property": "band gap", "method": {"name": "HSE06, without phonons or spin–orbit coupling", "program": "dft", "known_error": "In our tests HSE06 left no gap in two magnets that are measured to have one of about 1 eV or more."}, "notes": ["The calculation keeps the crystal's symmetry, so it could miss a gap that needs orbitals or charges to order, or atoms to pair."], "caution": "The crystal's structure or ground state is in some doubt; see the notes after the results.", "structure": {"cell": {"a": 6.454, "c": 10.536}, "sites": [["Y", "4a", 0, 0, 0.25], ["Y", "8h", 0.1796, 0.6796, 0], ["P", "4b", 0, 0.5, 0.25], ["N", "4c", 0, 0, 0], ["N", "16l", 0.1389, 0.6389, 0.348]], "relaxed_in": "r²SCAN", "starting_structure": "a calculated one from the Alexandria database"}, "values": {"band_gap_eV": 0.0, "sizes_of_the_largest_moments_within_atomic_spheres_μB": {"N": 0.5}}, "ground_state": {"method": "r²SCAN", "program": "dft", "energy_above_hull_meV_per_atom": 139, "band_gap_eV": 0.0, "magnetic_order": "ferromagnetic"}, "notes_on_the_results": {"notes": ["It isn't counted as a half-metal in HSE06: the majority spin has a gap of 2.89 eV, but the Fermi level lies at or beyond its lower edge.", "The remaining notes are on the crystal's structure and ground state.", "DFT often gives a metal weak moments that the real one lacks, so this one's may not be real."]}, "run_times": {"this_property": ["HSE06 single point with band energies (18 atoms, 75 k-points, bands at 8 k-points, spin-polarised): 9.7 min on 16 vCPUs (AMD EPYC)."]}}